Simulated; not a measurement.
{"formula": "BaCeBS4", "space_group": "P2_1/m", "property": "band gap", "method": {"name": "HSE06, without phonons or spin–orbit coupling", "program": "dft", "known_error": "We have no test on such magnets, and in our tests on 44 magnetic insulators of 3d metals HSE06 missed the measured gap by 0.7 eV on average."}, "notes": ["Whether the gap is direct is judged in the zone of the magnetic cell, which is twice as large as the crystal's primitive cell and folds its bands.", "The remaining notes are on the crystal's structure and ground state.", "r²SCAN leaves the 4f electron of trivalent Ce at the Fermi level, which can make an insulator a metal. A partly filled 4f shell has several states in r²SCAN, and a calculation can end in one that is up to 0.1 eV per atom above the lowest.", "r²SCAN can choose the wrong magnetic order, or give one to a crystal that really has none."], "caution": "The crystal's structure or ground state is in some doubt; see the notes after the results.", "values": {"band_gap_eV": 2.99, "gap_type": "indirect", "least_direct_gap_eV": 3.27}, "structure": {"cell": {"a": 6.126, "b": 6.461, "c": 8.583, "beta": 108.95}, "sites": [["Ba", "2e", 0.2047, 0.25, 0.4214], ["Ce", "2e", 0.2779, 0.25, 0.9534], ["B", "2e", 0.6984, 0.25, 0.802], ["S", "2e", 0.8634, 0.25, 0.0411], ["S", "2e", 0.8941, 0.25, 0.6622], ["S", "4f", 0.5017, 0.0088, 0.756]], "relaxed_in": "r²SCAN", "starting_structure": "a calculated one from the Alexandria database"}, "ground_state": {"method": "r²SCAN", "program": "dft", "energy_above_hull_meV_per_atom": 3, "band_gap_eV": 1.0, "magnetic_order": "antiferromagnetic"}, "notes_on_the_results": {"notes": ["The remaining notes are on the crystal's structure and ground state.", "In its magnetic order, a distortion strains the crystal by up to 0.4% and shifts atoms by up to 0.03 Å, which is averaged out in the structure that is given."]}, "run_times": {"this_property": ["HSE06 single point with band energies (28 atoms, 18 k-points, bands at 8 k-points, spin-polarised): 34 min on 32 vCPUs (Intel Xeon)."]}}